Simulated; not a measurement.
{"formula": "Co", "space_group": "P4_132", "property": "phonon spectrum", "method": {"name": "harmonic phonons by finite displacements in r²SCAN", "program": "The DFT code for the forces and phonopy 4.13 for the interpolation, with our own scripts for the force constants and sums", "known_error": "In our tests on crystals that r²SCAN makes magnetic metals, the highest optical frequency at Γ, without any longitudinal shift, was typically 4% from the measured one and at worst 19% (12 crystals), but it gave a stable ferromagnet (hcp Co) a large imaginary mode in two programs."}, "notes": ["The force constants are from frozen waves at 4 distinct wavevectors, on a superlattice that is at least 12 Å across.", "The electrons are smeared by 0.15 eV, which weakens any anomaly that comes from the Fermi surface.", "The zone's boundary is listed only where a wave doubles the cell.", "The sums over the modes are given whether or not the crystal survives to each temperature, and leave out anharmonicity, thermal expansion, the electrons' part and the spins' part.", "The k-points can move a metal's low modes far: in our tests a denser mesh raised one by half in one metal, and made a large imaginary one real in another.", "An instability that the Fermi surface causes between the calculated wavevectors could be missed, as could a weak one to a uniform strain.", "The Debye temperature is that of a Debye spectrum with the same mean frequency, and can lie far from the usual one, which rests on the sound waves.", "The dispersion's lines are in the reciprocal axes of the conventional cell, and run from Γ up to the wave that doubles the primitive cell. A point with * is interpolated, which is least sure for the lowest branches, and can make a real mode imaginary.", "The remaining notes are on the crystal's structure and ground state.", "r²SCAN can give a metal moments that are too large, or that the real one lacks, and can choose the wrong order."], "caution": "The crystal's structure or ground state is in some doubt; see the notes after the results.", "structure": {"cell": {"a": 6.02}, "sites": [["Co", "8c", 0.0558, 0.0558, 0.0558], ["Co", "12d", 0.125, 0.1991, 0.4491]], "relaxed_in": "r²SCAN", "starting_structure": "a calculated one from the Materials Cloud three-dimensional crystals database, as copied in the data set Massive Atomic Diversity"}, "values": {"has_imaginary_modes": false, "highest_frequency_cm-1": 328, "optical_frequencies_at_gamma_cm-1": [72, 72, 72, 115, 115, 126, 131, 131, 131, 135, 135, 135, 150, 150, 153, 153, 153, 158, 158, 158, 164, 166, 166, 166, 170, 170, 186, 186, 186, 202, 202, 202, 203, 203, 212, 212, 212, 215, 233, 238, 238, 238, 268, 268, 268, 279, 279, 279, 287, 289, 289, 289, 318, 318, 318, 322, 322], "frequencies_at_zone_boundary_cm-1": {"X": [47, 47, 82, 82, 84, 84, 100, 100, 113, 113, 131, 131, 133, 133, 147, 147, 150, 150, 152, 152, 158, 158, 162, 162, 167, 167, 168, 168, 182, 182, 185, 185, 188, 188, 193, 193, 198, 198, 225, 225, 226, 226, 243, 243, 251, 251, 255, 255, 272, 272, 281, 281, 293, 293, 305, 305, 322, 322, 326, 326], "M": [55, 55, 75, 75, 78, 78, 108, 108, 116, 116, 124, 124, 129, 129, 138, 138, 142, 142, 144, 144, 158, 158, 162, 162, 172, 172, 173, 173, 181, 181, 189, 189, 193, 193, 204, 204, 209, 209, 212, 212, 229, 229, 229, 229, 252, 252, 257, 257, 265, 265, 267, 267, 297, 297, 315, 315, 317, 317, 324, 324], "R": [72, 72, 72, 72, 95, 95, 95, 95, 122, 122, 122, 122, 127, 127, 127, 127, 130, 130, 130, 130, 159, 159, 159, 159, 174, 174, 174, 174, 182, 182, 182, 182, 207, 207, 207, 207, 211, 211, 211, 211, 241, 241, 241, 241, 248, 248, 248, 248, 266, 266, 266, 266, 298, 298, 298, 298, 324, 324, 324, 324]}, "dispersion_cm-1": {"(ζ, 0, 0)": {"ζ = 0": [0, 0, 0, 72, 72, 72, 115, 115, 126, 131, 131, 131, 135, 135, 135, 150, 150, 153, 153, 153, 158, 158, 158, 164, 166, 166, 166, 170, 170, 186, 186, 186, 202, 202, 202, 203, 203, 212, 212, 212, 215, 233, 238, 238, 238, 268, 268, 268, 279, 279, 279, 287, 289, 289, 289, 318, 318, 318, 322, 322], "ζ = 1/4*": [42, 43, 55, 62, 73, 85, 106, 116, 122, 123, 124, 130, 131, 136, 140, 143, 146, 150, 153, 154, 156, 156, 159, 162, 165, 169, 169, 170, 178, 184, 188, 190, 192, 193, 197, 201, 201, 211, 220, 222, 223, 226, 234, 242, 243, 250, 266, 266, 270, 275, 284, 285, 286, 292, 300, 312, 319, 322, 323, 326], "ζ = 1/2": [47, 47, 82, 82, 84, 84, 100, 100, 113, 113, 131, 131, 133, 133, 147, 147, 150, 150, 152, 152, 158, 158, 162, 162, 167, 167, 168, 168, 182, 182, 185, 185, 188, 188, 193, 193, 198, 198, 225, 225, 226, 226, 243, 243, 251, 251, 255, 255, 272, 272, 281, 281, 293, 293, 305, 305, 322, 322, 326, 326]}, "(ζ, ζ, 0)": {"ζ = 0": [0, 0, 0, 72, 72, 72, 115, 115, 126, 131, 131, 131, 135, 135, 135, 150, 150, 153, 153, 153, 158, 158, 158, 164, 166, 166, 166, 170, 170, 186, 186, 186, 202, 202, 202, 203, 203, 212, 212, 212, 215, 233, 238, 238, 238, 268, 268, 268, 279, 279, 279, 287, 289, 289, 289, 318, 318, 318, 322, 322], "ζ = 1/4*": [37, 48, 60, 67, 82, 93, 108, 114, 117, 123, 126, 127, 131, 134, 136, 139, 141, 150, 150, 153, 154, 160, 160, 162, 163, 168, 172, 172, 177, 183, 183, 187, 192, 196, 198, 200, 207, 209, 218, 222, 223, 230, 234, 238, 247, 251, 260, 265, 267, 269, 275, 282, 290, 297, 303, 313, 318, 322, 324, 326], "ζ = 1/2": [55, 55, 75, 75, 78, 78, 108, 108, 116, 116, 124, 124, 129, 129, 138, 138, 142, 142, 144, 144, 158, 158, 162, 162, 172, 172, 173, 173, 181, 181, 189, 189, 193, 193, 204, 204, 209, 209, 212, 212, 229, 229, 229, 229, 252, 252, 257, 257, 265, 265, 267, 267, 297, 297, 315, 315, 317, 317, 324, 324]}, "(ζ, ζ, ζ)": {"ζ = 0": [0, 0, 0, 72, 72, 72, 115, 115, 126, 131, 131, 131, 135, 135, 135, 150, 150, 153, 153, 153, 158, 158, 158, 164, 166, 166, 166, 170, 170, 186, 186, 186, 202, 202, 202, 203, 203, 212, 212, 212, 215, 233, 238, 238, 238, 268, 268, 268, 279, 279, 279, 287, 289, 289, 289, 318, 318, 318, 322, 322], "ζ = 1/4*": [39, 55, 63, 77, 77, 95, 104, 114, 120, 122, 123, 127, 128, 132, 138, 139, 142, 143, 144, 151, 155, 158, 159, 164, 165, 169, 171, 172, 173, 183, 186, 189, 192, 195, 202, 206, 208, 209, 214, 219, 224, 234, 234, 239, 248, 253, 254, 261, 267, 268, 274, 275, 291, 294, 307, 316, 319, 320, 321, 327], "ζ = 1/2": [72, 72, 72, 72, 95, 95, 95, 95, 122, 122, 122, 122, 127, 127, 127, 127, 130, 130, 130, 130, 159, 159, 159, 159, 174, 174, 174, 174, 182, 182, 182, 182, 207, 207, 207, 207, 211, 211, 211, 211, 241, 241, 241, 241, 248, 248, 248, 248, 266, 266, 266, 266, 298, 298, 298, 298, 324, 324, 324, 324]}}, "density_of_states": {"bin_width_cm-1": 20, "percent_of_modes": [0, 0, 3, 4, 4, 5, 10, 11, 10, 11, 8, 5, 7, 7, 4, 5, 5]}, "mean_frequency_cm-1": 191, "debye_temperature_of_the_mean_frequency_K": 366, "widest_gap_cm-1": 0, "zero_point_energy_meV_per_atom": 35.5, "vibrational_free_energy_meV_per_atom": {"50 K": 35, "100 K": 32, "200 K": 16, "298 K": -10, "600 K": -134, "1000 K": -356}, "vibrational_entropy_J_per_K_mol_atoms": {"50 K": 2.3, "100 K": 8.9, "200 K": 21.3, "298 K": 30.2, "600 K": 46.9, "1000 K": 59.5}, "isochoric_heat_capacity_J_per_K_mol_atoms": {"50 K": 5.3, "100 K": 14.1, "200 K": 21.1, "298 K": 23.1, "600 K": 24.5, "1000 K": 24.8}, "isochoric_specific_heat_at_298_K_J_per_g_K": 0.391, "mean_on_site_force_constant_N_per_m": {"Co": 145}, "rms_displacement_along_one_axis_at_298_K_Å": {"Co": 0.084}, "rms_displacement_along_one_axis_at_0_K_Å": {"Co": 0.043}}, "measured": ["Measured on Co (phase not stated): Debye temperature 385 K (100 to 300 K, calorimetric, chosen to fit specific heat at 100-300 K).", "Measured on Co (hcp, P63/mmc): Debye temperature 445 K.", "Measured on Co (hexagonal, P63/mmc): Debye temperature 385 K (mean value).", "Measured on Co (hexagonal, P63/mmc): heat capacity 24.4 J/(mol K).", "Measured on Co (hexagonal, P63/mmc): heat capacity 24.81 J/(mol K) (298 K).", "Measured on Co (hexagonal, P63/mmc): standard entropy 30.04 J/(mol K) (298 K).", "Measured on Co (P63/mmc): standard entropy 7 cal/(mol K) (298 K).", "Measured on Co (phase not stated): standard entropy 30 J/(K·mol of atoms) (298 K, marked uncertain)."], "ground_state": {"method": "r²SCAN", "program": "dft", "energy_above_hull_meV_per_atom": 60, "magnetic_order": "ferromagnetic"}, "notes_on_the_results": {"notes": ["The spectrum has no gap wider than 6 cm⁻¹.", "The forces are those of its calculated ferromagnetic order at 0 K.", "The remaining notes are on the crystal's structure and ground state.", "The crystal lies 60 meV per atom above another structure of this formula, one from the Materials Project in space group Im-3m.", "Another structure of this formula, a measured one (COD 9010968) in space group Fm-3m, lies 54 meV per atom below the crystal."]}, "run_times": {"this_property": ["r²SCAN single point (20 atoms, 6×6×6 k-mesh, spin-polarised): 1.7 min on 4 vCPUs (AMD EPYC).", "r²SCAN single point, 25 runs (spin-polarised): from 1.9 min (20 atoms, 6×6×6 k-mesh) to 11 min (40 atoms, 108 k-points) on 16 vCPUs (AMD EPYC), summing to 2.9 h.", "phonopy, phonon spectrum and thermal properties from given force constants (20 atoms): 2 s on 4 vCPUs (Intel Xeon).", "phonopy, phonon density of states from given force constants (20 atoms): 1 s on 4 vCPUs (Intel Xeon).", "phonopy, phonon dispersion from given force constants (20 atoms): 1 s on 4 vCPUs (Intel Xeon).", "Together these used 46 vCPU-hours."]}}